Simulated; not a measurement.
{"property": "core-level binding energies and their shifts (XPS)", "surface": "α-cristobalite SiO₂(101) with 4.9 single silanols per nm²", "species": "tBuNHNH2 (tert-butylhydrazine), adsorbed whole. No atom of it is within bonding distance of the surface. It accepts 2 hydrogen bonds.", "structure_from": "r²SCAN+rVV10 in our DFT code relaxed it, after a search with a learned potential. It's the lowest structure found in which the adsorbate stays whole, and its reactions, which may lead lower, weren't searched for. In that functional it lies at -1.06 eV from the clean slab and the free adsorbate.", "series": ["Core levels after adsorption of the hydrazines on α-cristobalite SiO₂(101) with 4.9 single silanols per nm², changing the alkyl groups", "Core levels after adsorption of tBuNHNH2 on the metals, nitrides and oxides that meet in selective deposition, changing the surface"], "slab": "The slab was cut from the bulk crystal, with two sheets of tetrahedra. Its lowest layers are held at the bulk's places, and their cut bonds are capped with H. Its top was annealed with the learned potential PET-MAD-S 1.6, and r²SCAN+rVV10 then chose among several forms. Here its cell has 64 O, 32 Si, 28 H, 4 C and 2 N in all, on 1.63 nm², which makes 0.61 of the added species per nm².", "definition": "A binding energy is the energy that takes one electron out of that atom's core shell, with the other electrons relaxed and the nuclei held, as in the main line of an X-ray photoelectron spectrum (XPS). It counts from the clean face's vacuum level, with the substrate's own lines held where they are on the clean face, as spectra are aligned in practice. A measured spectrum counts from the sample's Fermi level, and so lies several eV lower, so it's the distances between the lines here, the substrate's included, that compare with one. A shift is this line less the other, so that a positive one is a higher binding energy. Its initial-state part is the change in the depth of the shell's Kohn–Sham level without a hole, and its final-state part is the rest, which is negative where the hole is better screened. Satellites, multiplets and vibrations are left out.", "method": "Plane-wave PAW DFT in VASP 6.6.1, in r²SCAN, HSE06 and PBEsol, all on that one structure, with a cutoff of 450 eV, real-space projectors, Gaussian smearing of 0.05 eV, the Γ point, and the Coulomb kernel cut off across the vacuum. The PAW files are O, Si_GW, H, C and N_GW. Each energy is the difference of two self-consistent total energies, with and without the hole (ΔSCF). The hole is spherical and has no spin, and the rest of the core is frozen. The runs have no spin. The electron leaves the slab. Our own classical correction turns the thin slab, with a hole in every cell, into a thick solid with one hole. It treats the hole as a charge in a layered dielectric (after Komsa and Pasquarello, Phys. Rev. Lett. 110, 095505, 2013), whose permittivity is the slab's own answer to a field in r²SCAN. With a hole the bands' fillings are held, with few or no empty bands, so VASP's warnings of too few bands and of their order are expected. The energy is minimised until a step gains under 3 meV, or for at most 16 steps (twice, if those still gain over 30), in PBEsol from the ground state's orbitals, and then in each other functional from the last one's. That aims at the state which grows out of the ground state, though where the hole pulls an empty level down, electrons can drift into it. Charges are Bader's, from critic2, and count the hole's own. They're only a rough guide to a shift, since a hole makes its atom's basin swell, and the border between two atoms of one element moves easily. So a species' gain of Bader electrons overstates what the hole draws from the slab, most of all where its atom is bonded to the surface. A bond here is a distance within about 0.4 Å of the sum of two covalent radii.", "scale": "The calculation gives only differences, so each functional is made to match one measured line of each element, which no shift depends on: N 1s at 405.52 eV in NH3 gas (as given by Jana and Herbert, 2023); C 1s at 290.84 eV in CH4 gas (as given by Wang and Chong, 2025); O 1s at 539.9 eV in H2O gas (as given by Ozaki et al., 2016); Si 2p3/2 at 107.1 eV in SiH4 gas (our estimate from the 107.3 eV that Ozaki et al., 2016 give for Si 2p, which we take for the doublet's centre).", "known_errors": "Our lab check was on OH, water and small molecules on oxides, half of them on TiO₂. r²SCAN missed 14 measured shifts between two lines of one element in one sample by 0.30 eV on average, or 11% of their mean size (HSE06 by 0.31 eV and PBEsol by 0.29 eV), and by 1.1 at most, and had the right sign in 14 of the 14 of 0.2 eV or more. It missed 4 distances between lines of unlike elements by 0.34 eV on average, or 0.16% (HSE06 by 0.26 eV and PBEsol by 0.53 eV), and by 0.5 at most. That met our own marks. It had no case like this one, with such a species on this sort of substrate, so these values' errors may be larger. On the molecules by which we chose the PAW files, r²SCAN's shifts differed on average from those of all-electron PySCF, whose whole core relaxes, by 0.04 eV for N (1%; 8 molecules; 0.02 eV in the final-state part alone), 0.05 eV for C (1%; 10 molecules; 0.03 eV in the final-state part alone), 0.03 eV for O (2%; 8 molecules; 0.05 eV in the final-state part alone) and 0.18 eV for Si (7%; 6 molecules; 0.11 eV in the final-state part alone). In tests on a few insulators and semiconductors, a line moved by 0.03 eV on average and 0.16 at most with the holes twice as far apart, at the same coverage (21 holes, in PBEsol); by 0.03 eV on average and 0.10 at most with a thicker slab (9 holes, in PBEsol); by 0.01 eV on average and 0.08 at most with a finer k-mesh (15 holes, in PBEsol); by 0.03 eV on average and 0.13 at most with a cutoff of 600 eV and exact projectors (9 holes, in r²SCAN). Between our thin slabs of one compound, the distance of the substrate's own lines from each other varies by up to about 0.4 eV (0.7 in SrTiO₃). No shift of a surface species from a free molecule was checked against measurements, and such a one also has the error of the face's vacuum level. The lines are for this coverage, and include the field of the species in the other cells. In three PBEsol tests outside metals, a quarter of the coverage moved a line by 0.14 to 0.37 eV, or 14 to 27% of the species' change to the vacuum level. A line also depends on its structure: bonds 0.02 Å shorter moved one molecule's Hf 4f by 0.22 eV.", "substrate": {"about": "Its own lines are of a hole on one atom near the clean slab's middle, which is only 4 Å under its outermost atoms, moved by their initial-state shifts to the mean of that element's atoms there.", "binding_energy_eV": {"Si 2p3/2": {"r²SCAN": 108.64, "HSE06": 108.69, "PBEsol": 108.4}, "O 1s": {"r²SCAN": 537.97, "HSE06": 537.95, "PBEsol": 537.94}}, "electronic_permittivity_in_the_slab's_middle_in_r²SCAN": 2.2, "change_of_the_vacuum_level_from_the_clean_face's_in_r²SCAN_eV": -0.79}, "lines": [{"line": "N 1s", "atom": "N1", "which_is": "N in tBuNHNH2 (which has no bond to the surface), bonded to 2 H and N", "atoms_like_it_with_itself": 1, "bond_lengths_ang": {"H": [1.02, 1.02], "N": [1.43]}, "hydrogen_bonds": ["accepted from O, 1.74 Å from the H"], "height_over_the_clean_face's_outermost_heavy_atom_ang": 1.2, "binding_energy_eV": {"r²SCAN": 406.18, "HSE06": 406.21, "PBEsol": 406.18}, "shifts": [{"from": "free tBuNHNH2's N bonded to 2 H and N", "eV": {"r²SCAN": 0.75, "HSE06": 0.74, "PBEsol": 0.71}, "initial-state_part_in_r²SCAN_eV": 1.71, "final-state_part_in_r²SCAN_eV": -0.96}], "in_r²SCAN": {"bader_charge_without_and_with_the_hole_e": [-0.82, -0.94], "species'_gain_of_bader_electrons_with_the_hole": 0.12, "correction_for_the_hole's_images_already_included_eV": 2.25}}, {"line": "C 1s", "atom": "C2", "which_is": "C in tBuNHNH2 (which has no bond to the surface), bonded to N and 3 C", "atoms_like_it_with_itself": 1, "bond_lengths_ang": {"N": [1.49], "C": [1.53, 1.53, 1.53]}, "height_over_the_clean_face's_outermost_heavy_atom_ang": 3.0, "binding_energy_eV": {"r²SCAN": 292.05, "HSE06": 292.12, "PBEsol": 292.15}, "shifts": [{"from": "free tBuNHNH2's C bonded to N and 3 C", "eV": {"r²SCAN": 0.82, "HSE06": 0.82, "PBEsol": 0.8}, "initial-state_part_in_r²SCAN_eV": 1.39, "final-state_part_in_r²SCAN_eV": -0.57}], "in_r²SCAN": {"bader_charge_without_and_with_the_hole_e": [0.38, -0.73], "species'_gain_of_bader_electrons_with_the_hole": 0.06, "correction_for_the_hole's_images_already_included_eV": 2.38}}, {"line": "N 1s", "atom": "N3", "which_is": "N in tBuNHNH2 (which has no bond to the surface), bonded to H, N and C", "atoms_like_it_with_itself": 1, "bond_lengths_ang": {"H": [1.02], "N": [1.43], "C": [1.49]}, "hydrogen_bonds": ["accepted from O, 1.71 Å from the H"], "height_over_the_clean_face's_outermost_heavy_atom_ang": 1.8, "binding_energy_eV": {"r²SCAN": 406.06, "HSE06": 406.1, "PBEsol": 406.15}, "shifts": [{"from": "free tBuNHNH2's N bonded to H, N and C", "eV": {"r²SCAN": 0.93, "HSE06": 0.93, "PBEsol": 0.92}, "initial-state_part_in_r²SCAN_eV": 1.79, "final-state_part_in_r²SCAN_eV": -0.86}], "in_r²SCAN": {"bader_charge_without_and_with_the_hole_e": [-0.76, -0.85], "species'_gain_of_bader_electrons_with_the_hole": 0.11, "correction_for_the_hole's_images_already_included_eV": 2.3}}, {"line": "C 1s", "atom": "C4", "which_is": "C in tBuNHNH2 (which has no bond to the surface), bonded to 3 H and C", "atoms_like_it_with_itself": 3, "bond_lengths_ang": {"H": [1.09, 1.09, 1.09], "C": [1.53]}, "height_over_the_clean_face's_outermost_heavy_atom_ang": 3.5, "binding_energy_eV": {"r²SCAN": 290.78, "HSE06": 290.79, "PBEsol": 290.79}, "shifts": [{"from": "free tBuNHNH2's C bonded to 3 H and C (the mean of 3 such atoms, at 290.14 eV in r²SCAN, which lie from 289.95 to 290.27)", "eV": {"r²SCAN": 0.64, "HSE06": 0.63, "PBEsol": 0.61}, "initial-state_part_in_r²SCAN_eV": 1.11, "final-state_part_in_r²SCAN_eV": -0.47}], "in_r²SCAN": {"bader_charge_without_and_with_the_hole_e": [-0.01, -1.1], "species'_gain_of_bader_electrons_with_the_hole": 0.05, "range_of_the_like_atoms'_initial-state_shifts_from_this_one_eV": [-0.11, 0.23], "correction_for_the_hole's_images_already_included_eV": 2.42}}], "agreement_of_the_functionals": {"shifts_whose_sign_they_agree_on": 4, "shifts_whose_sign_they_disagree_on": 0, "their_mean_span": "0.03 eV, or 4% of the shifts' mean size"}, "structure": {"about": "In Å, with z along the outward normal. The atoms with lines are numbered, and the rest of the species and the slab's nearest atoms follow.", "cell_ang": [[12.857, 0.0, 0.0], [-2.052, 12.692, 0.0], [0.0, 0.0, 24.0]], "atoms": ["N1 0.00 0.00 0.00", "C2 0.91 1.40 1.78", "N3 1.18 0.57 0.58", "C4 2.29 1.81 2.29", "C 0.15 0.61 2.85", "C 0.12 2.64 1.36", "H 2.87 0.93 2.58", "H 2.84 2.36 1.53", "H 2.18 2.44 3.18", "H 0.69 -0.30 3.11", "H 0.05 1.21 3.75", "H -0.85 0.35 2.52", "H 0.64 3.18 0.57", "H -0.88 2.38 1.02", "H 0.01 3.30 2.22", "H 1.82 -0.18 0.84", "H 0.32 -0.50 -0.83", "H -0.41 -0.69 0.62", "H 1.96 1.55 -0.58", "H -0.89 1.22 -0.87", "O -0.52 -0.27 -3.05", "O 2.50 -1.44 -1.48", "O 2.54 2.21 -1.05", "O -1.25 1.82 -1.58", "H -1.23 4.23 -1.13", "H 3.39 -1.17 -1.21", "Si -0.63 -1.83 -3.50", "O 0.84 -2.44 -3.26", "Si -1.37 1.12 -3.03", "Si 2.38 -2.06 -2.99", "O -1.67 -2.63 -2.54", "O -1.55 5.13 -1.22", "O 1.16 3.55 -2.93"]}, "run_times": ["the ground state of a slab in VASP, in PBEsol and then r²SCAN and then HSE06, with its answer to a field (130 atoms): 1,366 s on 16 vCPUs (AMD EPYC).", "a core hole of a slab in VASP, in PBEsol and then r²SCAN and then HSE06, 4 runs (130 atoms): 684 to 823 s each on 16 vCPUs (AMD EPYC, Intel Xeon)."]}